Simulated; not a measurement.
{"formula": "CaZnMn(AsO4)2(OH)·H2O", "space_group": "P1", "property": "magnetic ordering temperature, exchange couplings and magnons", "method": {"name": "r²SCAN+U (U = 1.7 eV on Mn) fit to collinear orders' energies, with a classical Monte Carlo", "program": "The DFT code and UppASD 6.0.2", "known_error": "On oxides and fluorides with a U it was mostly too low, and came within a quarter of the measured ordering temperature for 7 of 9 in our first test but only 1 of 11 in a second, where it gave 0.1 to 2 times the measured one, and it was far too high for a ferromagnetic iodide."}, "notes": ["The couplings are from the energies of collinear orders, with the relaxed crystal held. 14 runs were made, in cells of up to 36 atoms. The k-meshes have 24 to 36 points.", "They are fitted to E = −Σ J e·e over pairs of unit vectors, so a positive J favours parallel spins. There are 7 couplings, out to 8.6 Å, which take in those of longer bonds. They have as many terms as there are energies, so nothing tests the fit.", "The magnons are from linear spin-wave theory without anisotropy.", "The Curie–Weiss temperature is much rougher than an ordering temperature, and can have the wrong sign where couplings compete.", "A coupling's neighbours are the number of such pairs that an atom of its first site has, on average.", "With the same couplings, quantum spins S would have mean-field and Curie–Weiss temperatures (S + 1)/S times as large as these classical ones.", "With a U the couplings and magnons may still be too strong. Classical spins order too low, which can hide that in the temperature.", "The remaining notes are on the crystal's structure and ground state.", "In our tests on oxides, the gap in r²SCAN with a U missed measured ones by 0.5 eV on average, and was about as often too wide as too narrow.", "r²SCAN+U can choose the wrong magnetic order, or give one to a crystal that really has none."], "structure": {"cell": {"a": 5.473, "b": 5.531, "c": 7.312, "alpha": 111.13, "beta": 96.38, "gamma": 109.9}, "sites": [["Ca", "1a", -0.0009, 0.0002, 0.0003], ["Zn", "1a", 0.9977, 0.9851, 0.496], ["Mn", "1a", 0.5043, 0.4986, 0.4979], ["H", "1a", 0.0303, 0.4926, 0.5209], ["H", "1a", 0.2088, 0.544, 0.7463], ["H", "1a", 0.79, 0.4553, 0.2649], ["As", "1a", 0.4136, 0.7882, 0.2006], ["As", "1a", 0.5855, 0.2093, 0.798], ["O", "1a", 0.1698, 0.4427, 0.5906], ["O", "1a", 0.2458, 0.7051, 0.967], ["O", "1a", 0.2481, 0.0768, 0.762], ["O", "1a", 0.3096, 0.032, 0.3489], ["O", "1a", 0.3202, 0.4947, 0.2532], ["O", "1a", 0.6779, 0.5044, 0.747], ["O", "1a", 0.6841, 0.9643, 0.6454], ["O", "1a", 0.7504, 0.923, 0.2373], ["O", "1a", 0.7532, 0.2909, 0.0303], ["O", "1a", 0.8296, 0.5547, 0.4167]], "relaxed_in": "r²SCAN+U (U = 1.7 eV on Mn)", "starting_structure": "a calculated one from the Materials Project"}, "values": {"neel_temperature_K": 6.2, "mean_field_temperature_K": 13, "curie_weiss_temperature_K": -7.3, "model_keeps_the_order": true, "magnon_bandwidth_meV": 2.1, "fastest_magnon_speed_km_per_s": 1.2, "slowest_magnon_speed_km_per_s": 0.24, "mean_spins_with_what_they_induce_μB": {"Mn": 4.0}, "chief_couplings": [{"pair": "Mn–Mn", "distance_Å": 5.47, "neighbours": 2, "spins": "parallel", "J_meV": 0.38}, {"pair": "Mn–Mn", "distance_Å": 5.53, "neighbours": 2, "spins": "opposed", "J_meV": -1.41}, {"pair": "Mn–Mn", "distance_Å": 6.32, "neighbours": 2, "spins": "opposed", "J_meV": 0.11}, {"pair": "Mn–Mn", "distance_Å": 7.31, "neighbours": 2, "spins": "parallel", "J_meV": 0.01}, {"pair": "Mn–Mn", "distance_Å": 7.41, "neighbours": 2, "spins": "opposed", "J_meV": -0.04}, {"pair": "Mn–Mn", "distance_Å": 7.44, "neighbours": 2, "spins": "opposed", "J_meV": 0.0}, {"pair": "Mn–Mn", "distance_Å": 8.63, "neighbours": 2, "spins": "parallel", "J_meV": 0.0}]}, "ground_state": {"method": "r²SCAN+U", "program": "dft", "energy_above_hull_meV_per_atom": 0, "magnetic_order": "antiferromagnetic"}, "notes_on_the_results": {"notes": ["All of one atom's couplings add up to: Mn +3.46 meV. In such a sum each counts as positive where it favours this order. In the model, parallel spins lie 2.7 meV per spin above this order, with the structure held.", "In the model this order is stable against every small turn, so no spiral, canting or other order lies lower."]}, "run_times": {"this_property": ["r²SCAN+U single point, 14 runs (36 atoms, spin-polarised): from 14 s to 58 s (both of those: 30 k-points) on 16 vCPUs, summing to 6.5 min.", "UppASD, classical Heisenberg Monte Carlo temperature scan with the model's ground state and spin waves (2 spins and 14 couplings per cell, supercells of some thousands of spins): 18 s on 16 vCPUs (AMD EPYC).", "Together these used 1.8 vCPU-hours."]}}